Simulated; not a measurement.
{"formula": "V2Ni3Si", "space_group": "R-3m", "property": "relaxed structure and formation energy", "method": {"name": "r²SCAN", "program": "dft", "known_error": "On magnetic metals in our tests, it missed measured formation enthalpies by 0.08 eV per atom and volumes by 2% on average. Its competing phases and elements may have used one too. Put on one zero, their energies agreed within 0.13 meV per atom in nine of ten, but about one magnetic run in fifty ended in another state."}, "notes": ["A learned potential took the relaxation's first steps, and DFT finished it. No distortion of lower symmetry was looked for, except any that an order of spins or orbitals brings, so the crystal may be unstable against one.", "The hull is built from a list of measured and predicted phases of these elements, in the same method. Most of those were relaxed by a learned potential and then loosely by DFT, which in a few left the potential's cell as it was.", "In our tests the cohesive energies of 22 transition metals missed by 0.4 eV per atom on average, and a compound carries its elements' errors in proportion.", "The states at the Fermi level are averaged over about 0.1 eV.", "The formation energy is relative to bcc V, ferromagnetic fcc Ni and diamond Si.", "r²SCAN can give a metal moments that are too large, or that the real one lacks, and can choose the wrong order.", "r²SCAN's large moments on V made several metals' volumes over 5% too large in our tests."], "structure": {"cell": {"a": 4.692, "c": 11.091}, "sites": [["V", "6c", 0, 0, 0.3772], ["Ni", "9d", 0.5, 0, 0.5], ["Si", "3a", 0, 0, 0]], "relaxed_in": "r²SCAN", "before_relaxation": {"source": "a calculated one from the Alexandria database", "space_group": "R-3m", "cell": {"a": 4.717, "c": 11.133}, "sites": [["V", "6c", 0, 0, 0.3763], ["Ni", "9d", 0.5, 0, 0.5], ["Si", "3a", 0, 0, 0]]}}, "values": {"formation_energy_eV_per_atom": -0.427, "energy_above_hull_meV_per_atom": 0, "cohesive_energy_eV_per_atom": 5.09, "band_gap_eV": 0.0, "states_at_fermi_level_per_eV_per_atom": 0.95, "unenhanced_sommerfeld_coefficient_mJ_per_K2_per_mol_of_atoms": 2.23, "density_g_per_cm3": 7.21, "volume_Å3_per_atom": 11.75, "magnetic_order": "antiferromagnetic", "kind_of_order_is_decided_in_this_method": true, "net_moment_μB_per_formula_unit": 0.0, "dimensions_of_bonding": 3, "is_polar": false, "nearest_neighbours_Å": {"Ni–Si": 2.29, "V–Ni": 2.7}, "neighbours": {"V": "9 Ni (3 at 2.70 and 6 at 2.71 Å), 4 V (1 at 2.72 and 3 at 2.88 Å) and 3 Si at 2.75 Å", "Ni": "2 Si at 2.29 Å, 4 Ni at 2.35 Å and 6 V (2 at 2.70 and 4 at 2.71 Å) [icosahedron]", "Si": "6 Ni at 2.29 Å and 6 V at 2.75 Å [icosahedron]"}, "lowest_mixture_of_other_formulas": [{"formula": "VNi2", "space_group": "Immm", "share_of_atoms": 0.5, "formation_energy_eV_per_atom": -0.226, "structure_is_from": "the Materials Project"}, {"formula": "VNiSi", "space_group": "Pnma", "share_of_atoms": 0.5, "formation_energy_eV_per_atom": -0.617, "structure_is_from": "the Materials Project"}], "energy_above_that_mixture_meV_per_atom": -6}, "notes_on_the_results": {"notes": ["Another structure of this formula, one from our own calculations in space group P6_3/mmc, lies 4 meV per atom below the crystal, which counts as a tie, and has nearly the same volume."]}, "run_times": {"relaxation_and_ground_state": ["The learned potential PET-OMat, first guess at the structure, which DFT may not use (6 atoms): 13 s on 4 vCPUs (Intel Xeon).", "r²SCAN single point, 8 runs: from 7 s (6 atoms, 5×5×5 k-mesh, spin-polarised) to 27 s (6 atoms, 12×12×12 k-mesh, spin-polarised) on 4 vCPUs (AMD EPYC), summing to 2.1 min.", "r²SCAN single point, 5 runs (12 atoms, spin-polarised): from 10 s to 23 s (both of those: 392 k-points, light settings) on 16 vCPUs (AMD EPYC), summing to 78 s.", "r²SCAN relaxation, 3 runs (spin-polarised): from 11 s (6 atoms, 8×8×8 k-mesh, 5 steps) to 29 s (12 atoms, 256 k-points, 6 steps) on 16 vCPUs (AMD EPYC), summing to 56 s.", "r²SCAN single point, 2 runs (6 atoms, 676 k-points, spin-polarised, light settings): 31 to 56 s each on 4 vCPUs (AMD EPYC).", "r²SCAN single point with band energies (12 atoms, 864 k-points, bands at 154 k-points, spin-polarised): 21 s on 16 vCPUs (AMD EPYC).", "Together these used 57 vCPU-minutes."]}}